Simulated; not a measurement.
{"formula": "Tl2Hg3Te4", "space_group": "C2/c", "property": "the gap in a hybrid whose exact exchange follows the crystal's screening at every distance", "method": {"name": "a range-separated dielectric-dependent hybrid, starting from the crystal as relaxed in r²SCAN+rVV10", "program": "dft", "run_in": "DD-RSH-CAM with spin–orbit coupling", "in_general": "DD-RSH-CAM (Chen et al., 2018, Phys. Rev. Materials 2, 073803) has full exact exchange at short range, and at long range a share 1/ε∞, by r²SCAN. Elements beyond Ni bring spin–orbit coupling, except beside some lanthanides. Zero-point motion is omitted. On 37 semiconductors without O or Cu, at measured cells, its mean error was 0.16 eV, and plain HSE06's 0.22. Many oxides' gaps are 0.5 to 1 eV too wide. The DFT code gives the permittivity, the screening and the levels. Our own scripts fit the range, and find the band edges, taking levels between the k-mesh's points from a like hybrid of shorter range."}, "structure": {"cell": {"a": 12.718, "b": 7.432, "c": 13.809, "beta": 117.38}, "sites": [["Tl", "8f", 0.1561, 0.0887, 0.0424], ["Hg", "4e", 0, 0.1399, 0.25], ["Hg", "8f", 0.0571, 0.3749, 0.6521], ["Te", "8f", 0.1064, 0.3658, 0.4368], ["Te", "8f", 0.1872, 0.0964, 0.7698]], "relaxed_in": "r²SCAN+rVV10", "starting_structure": "a measured one from the Crystallography Open Database"}, "values": {"band_gap_by_DD-RSH-CAM_in_eV": 1.17, "excess_of_the_least_direct_gap_over_the_band_gap_by_DD-RSH-CAM_in_eV": 0, "electronic_permittivity_by_r²SCAN": 13.09, "inverse_range_of_the_screening_in_Å⁻¹": 1.16}, "notes_on_the_results": {"notes": ["The DFT code calculated the crystal as relaxed in r²SCAN+rVV10, with no atom moved, and made its orbitals self-consistent in the dielectric-dependent hybrid DD-RSH-CAM. Here its share of exact exchange falls from 100% at short range to 7.6% at long range, and the rest is PBE's. The share is half way down when two electrons are 0.41 Å apart.", "The share at long range is the inverse of the electronic permittivity, which by perturbation theory in r²SCAN is 13.1, the mean of the principal values 11.7, 13.4 and 14.1.", "The inverse range, μ = 1.16 Å⁻¹, is fitted to the screening, as calculated at 1298 wavevectors in the random-phase approximation on r²SCAN's bands.", "Band gap in DD-RSH-CAM, with spin–orbit coupling: 1.17 eV, direct, at Γ. Without the coupling the band gap is 1.34 eV. The change that the coupling makes was found on a coarser k-mesh."]}, "run_times": {"this_calculation": ["r²SCAN DFPT permittivity and Born charges with their ground state (18 atoms, 50 k-points, 196-point k-mesh for the density and further k-points of its own for the field's response): 13 min on 16 vCPUs (Intel Xeon).", "RPA@r²SCAN dielectric matrix at one q-point with its ground state (18 atoms, 3 k-points, 2,417 empty bands, 100 eV screening cutoff): 2.1 min on 16 vCPUs (AMD EPYC).", "DD-RSH-CAM single point (18 atoms, 30 k-points): 2.5 min on 32 vCPUs (AMD EPYC).", "DD-RSH-CAM single point (18 atoms, 9 k-points): 98 s on 16 vCPUs (Intel Xeon).", "DD-RSH-CAM's screened stand-in single point with band energies (18 atoms, 30 k-points, bands at 8 k-points): 6.0 min on 32 vCPUs (Intel Xeon).", "DD-RSH-CAM's screened stand-in single point with band energies (18 atoms, 9 k-points, bands at 9 k-points): 5.0 min on 16 vCPUs (Intel Xeon).", "r²SCAN+SOC single point with band energies (18 atoms, 24 k-points, with a search for the band edges over many further k-points): 4 s on one H100 GPU.", "DD-RSH-CAM+SOC single point (18 atoms, 9 k-points): 7.8 min on 32 vCPUs (AMD EPYC).", "Together these used 14 vCPU-hours and 4 s of an H100."]}}